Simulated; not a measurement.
{"title": "Selective deposition: a molecule's loss from a full layer of EtSH [ethanethiol] on bare Mo(110), by H₂ [hydrogen]", "notation": "A star marks what is bound to the surface. Where an atom or a bond is called the face's, it may be the layer's.", "scope": "Only a few sorts of loss were searched, and “the by-product” is whatever leaves the layer. The co-reactant has to react within the layer. Any that splits elsewhere on the metal and diffuses in is left out. No other isomer of what leaves was searched.", "series": [{"series": "Selective deposition: a molecule's loss from a layer of EtSH [ethanethiol] on each surface, by H₂ [hydrogen]", "what_changes": "the surface"}, {"series": "Selective deposition: a molecule's loss from a layer of each inhibitor on bare Mo(110), by H₂ [hydrogen]", "what_changes": "the inhibitor"}, {"series": "Selective deposition: a molecule's loss from a layer of EtSH [ethanethiol] on bare Mo(110), by each co-reactant", "what_changes": "the co-reactant"}], "method": {"slab": "The slab was cut from the bulk crystal, with 4 atomic layers. The lowest 2 are held at the bulk's places. Its pattern was then repeated in a wider cell. It carries a layer of C₂H₅S from EtSH, held by S–Mo bonds (EtSH → C₂H₅S* + ½ H₂), with 9 in the cell, or 5.9 per nm². Learned potentials proposed that packing, and it's full by our own criterion. For each sort of loss up to three molecules were tried, from the half that the potential finds better held (or the nearest pairs, for a disulfide), and the easiest is given. A weaker one may go sooner, and the last ones later. For this record DFT relaxed all but the 44 held atoms of the slab's 160 (Mo₈₈C₁₈H₄₅S₉), in a periodic cell of 12.96 by 13.34 Å at 117° (1.54 nm²) that is 27.5 Å high.", "dft": "Plane-wave PAW DFT, with a cutoff of 510 eV (around which the plane waves fade out), a 2×2 mesh of k-points shifted from Γ by 0.5 and 0.5 of a step, Gaussian smearing of 0.2 eV and a dipole correction. Each gas is one molecule in a box, at the same cutoff. Structures were converged on r²SCAN+rVV10's own forces, to 0.03 eV/Å unless a doubt says otherwise, by our optimiser, in which a learned potential only chooses the next point. Each energy is then a single point with a search for lower electronic states, magnetic ones included. The values in optB88-vdW, rev-vdW-DF2 and RPBE are such single points on r²SCAN+rVV10's structures, and not those methods' own minima or saddles. RPBE has no dispersion term, so can put a state that dispersion binds, as it does a large adsorbed molecule, far too high.", "search_for_poses": "The bound state is the lowest unreacted one that the searches for reactions met, so only places near the reacting sites were tried.", "search_for_reactions": "The sorts of reaction were chosen by rule, from the molecule's groups and the face's sites. Each was searched with the potential PET-MAD (PET-MAD-S 1.6, learned from r²SCAN without spin), with D3(BJ) added, from many docked starts at a few sites of each kind, by climbing from half-made bonds and by driving them. DFT followed the likeliest paths of the likeliest sorts, going by their tops and by how firmly their products are held. A product is its own path's, and a lower one may lie at another site. A saddle has a negative curvature in DFT, and was followed down on both sides. No barrier was searched for between the gas, the bound state and a path's own start. A lower path, or another reaction altogether, may exist.", "warnings": "The optimiser's points go through the program's interface for dynamics, which can warn of a trajectory's energy whenever the search jumps to an unrelated structure. A real change of electronic state at a given structure shows against its single point, and is then listed as a doubt.", "states": "All of these are r²SCAN+rVV10's, unless a key names another method. An atom's number is its place in the cell, and a bonded neighbour is any atom within about 1.3 times the sum of the covalent radii, which at a saddle can be a mere contact. Energies count from the surface before the step, with any arriving gas far away. An imaginary wavenumber is from DFT's curvature along a direction that the optimiser's model gave, so its size is a lower limit. Where a molecule has no bound empty level, its LUMO is a state of its box. The dipole is the whole cell's, and is positive where its positive end is on top. Positions are those of the molecule and the atoms that hold it, with the vacuum along +z."}, "known_errors": ["This method's transition states missed our check against measurements: r²SCAN+rVV10 put 18 of 19, mostly of small molecules on silicon and metals, lower against the gas than experiments do, and was off by 0.38 eV on average (76% of their mean size, or 3.7 decades in a rate at 250 °C), and rev-vdW-DF2 by 0.30 eV (59%). A second check judged r²SCAN+rVV10's mean errors by pass marks that we fixed beforehand. Its measurements are mostly of small molecules, and its desorptions mostly of weakly bound ones, near 200 K. The 55 free-energy barriers to desorption from metals were 22% off, mostly too high, which passes, but is no better than guessing one value for all (rev-vdW-DF2 was 30% off, mostly too low, and misses). Without Au and Ag r²SCAN+rVV10's error is 32%, which would miss. The 31 on bare oxides and graphite were 18% off, which passes (rev-vdW-DF2 was 29% off, and misses). The 20 prefactors of desorption were 1.5 decades off, mostly too high, which only just passes, but is no better than guessing one value for all. The 16 free-energy barriers to a first reaction on metals were 26% off, mostly too low, which misses (rev-vdW-DF2 was 26% off, mostly too low, and misses). The 14 free-energy barriers to a layer's decomposition on metals were 51% off, mostly too high, which misses, and is no better than guessing one value for all (rev-vdW-DF2 was 50% off, and misses). The worst was four times too high, in a perfect layer that left its fragments no free site, and 3 more layers gave no value. The 10 chances that a precursor reacts at a collision were 4.2 decades off, too high in 8, which misses, and is no better than guessing one value for all (rev-vdW-DF2 was 4.0 decades off, too high in 8, and misses). About half of those references are our estimates from the dose that saturates a face, whereas the calculation is for its best site. The 12 chances that H₂ or CH₄ reacts at a collision with a metal were 1.6 decades off, too high in 12, which passes (rev-vdW-DF2 was 1.0 decades off, too high in 10, and passes). The 43 full layers' densities were 27% off, which misses. On metals the outcome was right for 42 of 43 molecules that react on heating, and 18 of 27 that leave whole, which misses. Another 5 of its slowest cases hadn't ended. No rate was checked for a precursor of Mo, Ru or Hf, on a native oxide, or for any precursor on a layer.", "Outside the rates, energies are electronic ones, extrapolated to no smearing, with no zero-point, thermal or entropy terms and no spin–orbit coupling. They hold for this slab and coverage, and the slab's size wasn't varied for this case.", "The layer is one small, perfect patch, and its neighbours' rearranging adds noise to every energy. A molecule beside a gap, a step or an earlier loss may go much sooner. One that has made further bonds to the face or to its neighbours, which this layer leaves out, may go much later.", "These are calculated steps on ideal slabs, and no forecast of whether or where a film grows, even where the methods agree. A rule that we built on such steps called 22 of 50 published cases of selective deposition rightly (44%), where always saying “no selectivity” gets 25."], "doubts": ["Some of these results are doubtful; see the notes after them."], "reactions": [{"sort": "the group's replacement by the co-reactant", "equation": "C₂H₅S* + H₂ → EtSH + H*", "reacting_bonds": {"where_the_path's_search_began": "at a Mo atom bonded to ten Mo and two S, for the first molecule that was tried", "bonds_to_form": ["H162–S139"], "bonds_to_break": ["H161–H162"], "pairs_that_the_search_drew_together": ["H161–Mo71"], "bonds_free_to_break_or_stay": ["S139–Mo71", "S139–Mo79", "S139–Mo84", "S139–Mo88"]}, "outcome": "Two saddles were found on the path.", "doubts": ["Some of these results are doubtful; see the notes after them."], "values": [{"quantity": "energy of the highest saddle, from the reactants apart", "eV": {"r²SCAN+rVV10": 0.76, "optB88-vdW": 0.87, "rev-vdW-DF2": 0.78, "RPBE": 1.13}, "agreement": "The slab's 3 methods with dispersion agree on the sign, and span 0.11 eV, or 14% of r²SCAN+rVV10's value. RPBE, without dispersion, has the same sign as r²SCAN+rVV10."}, {"quantity": "largest rise to a saddle on the path itself, between the two states that give it in r²SCAN+rVV10", "definition": "The energy of saddle 2 less that of intermediate 1. It's the path's largest rise from a minimum to a later saddle.", "eV": {"r²SCAN+rVV10": 1.62, "optB88-vdW": 1.51, "rev-vdW-DF2": 1.51, "RPBE": 1.47}, "agreement": "The slab's 3 methods with dispersion span 0.11 eV, or 7% of r²SCAN+rVV10's value."}, {"quantity": "reaction energy with all the products on the surface, from the reactants apart"}, {"quantity": "reaction energy with the by-product in the gas, from the reactants apart", "eV": {"r²SCAN+rVV10": 1.58, "optB88-vdW": 1.61, "rev-vdW-DF2": 1.5, "RPBE": 0.26}, "agreement": "The slab's 3 methods with dispersion agree on the sign, and span 0.11 eV, or 7% of r²SCAN+rVV10's value. RPBE, without dispersion, has the same sign as r²SCAN+rVV10."}, {"quantity": "desorption energy of the by-product, which includes the surface's relaxation afterwards, with no barrier searched for", "eV": {"r²SCAN+rVV10": 0.83, "optB88-vdW": 0.79, "rev-vdW-DF2": 0.73, "RPBE": -0.82}, "agreement": "The slab's 3 methods with dispersion agree on the sign, and span 0.10 eV, or 12% of r²SCAN+rVV10's value. RPBE, without dispersion, has the opposite sign to r²SCAN+rVV10."}], "states": [{"state": "the path's start", "is": "a minimum", "energy_eV": 0.37, "lengths_Å": {"H162–S139": 2.91, "H161–H162": 0.75, "H161–Mo71": 4.99, "S139–Mo71": 2.61, "S139–Mo79": 2.95, "S139–Mo84": 2.38, "S139–Mo88": 2.46}}, {"state": "saddle 1", "is": "a saddle", "energy_eV": 0.54, "lengths_Å": {"H162–S139": 2.83, "H161–H162": 0.77, "H161–Mo71": 3.9, "S139–Mo71": 2.55, "S139–Mo79": 3.04, "S139–Mo84": 2.35, "S139–Mo88": 2.49}, "angles_deg": {"H161–H162–S139": 72, "Mo71–S139–H162": 107, "Mo79–S139–H162": 77, "Mo84–S139–H162": 131, "Mo88–S139–H162": 53}, "imaginary_wavenumber_per_cm": 331, "bonded_neighbours_Å": {"Mo71": "S131 2.51, S139 2.55, 10 Mo at 2.71 to 3.19", "Mo79": "S91 2.49, S139 3.04, 10 Mo at 2.64 to 3.19", "Mo84": "S139 2.35, 10 Mo at 2.62 to 3.23", "Mo88": "S139 2.49, 10 Mo at 2.68 to 3.23", "S139": "C138 1.87, Mo84 2.35, Mo88 2.49, Mo71 2.55, Mo79 3.04", "H161": "H162 0.77", "H162": "H161 0.77"}, "bader_charges_e": {"Mo71": 0.37, "Mo79": 0.27, "Mo84": 0.2, "Mo88": 0.2, "S139": -0.66, "H161": -0.04, "H162": -0.02}, "work_function_eV": 2.56, "dipole_e_Å": 1.93}, {"state": "intermediate 1", "is": "a minimum", "energy_eV": -0.85, "lengths_Å": {"H162–S139": 3.25, "H161–H162": 2.66, "H161–Mo71": 2.04, "S139–Mo71": 3.14, "S139–Mo79": 2.52, "S139–Mo84": 2.38, "S139–Mo88": 2.45}, "bonded_neighbours_Å": {"Mo71": "H161 2.04, S131 2.51, 10 Mo at 2.70 to 3.21", "Mo79": "S139 2.52, S91 2.53, 10 Mo at 2.67 to 3.22", "Mo84": "S139 2.38, 10 Mo at 2.61 to 3.12", "Mo88": "H162 1.90, H161 1.92, S139 2.45, 10 Mo at 2.69 to 3.19", "S139": "C138 1.86, Mo84 2.38, Mo88 2.45, Mo79 2.52", "H161": "Mo68 1.90, Mo88 1.92, Mo71 2.04", "H162": "Mo88 1.90, Mo85 1.92, Mo86 2.06"}, "bader_charges_e": {"Mo71": 0.35, "Mo79": 0.35, "Mo84": 0.21, "Mo88": 0.44, "S139": -0.63, "H161": -0.46, "H162": -0.45}, "work_function_eV": 2.63, "dipole_e_Å": 1.87, "other_bonds_since_the_reactants": "Mo68–H161, Mo85–H162, Mo86–H162, Mo88–H161 and Mo88–H162 formed"}, {"state": "saddle 2", "is": "a saddle", "energy_eV": 0.76, "lengths_Å": {"H162–S139": 1.43, "H161–H162": 2.04, "H161–Mo71": 2.02, "S139–Mo71": 3.43, "S139–Mo79": 2.45, "S139–Mo84": 2.37, "S139–Mo88": 2.71}, "angles_deg": {"H161–H162–S139": 118, "Mo71–S139–H162": 72, "Mo79–S139–H162": 107, "Mo84–S139–H162": 120, "Mo88–S139–H162": 54}, "imaginary_wavenumber_per_cm": 64, "bonded_neighbours_Å": {"Mo71": "H161 2.02, S131 2.51, 10 Mo at 2.67 to 3.18", "Mo79": "S139 2.45, S91 2.55, 10 Mo at 2.69 to 3.25", "Mo84": "S139 2.37, 10 Mo at 2.62 to 3.14", "Mo88": "H161 1.92, 10 Mo at 2.62 to 3.15, S139 2.71", "S139": "H162 1.43, C138 1.87, Mo84 2.37, Mo79 2.45, Mo88 2.71", "H161": "Mo88 1.92, Mo68 1.94, Mo71 2.02", "H162": "S139 1.43"}, "bader_charges_e": {"Mo71": 0.33, "Mo79": 0.34, "Mo84": 0.17, "Mo88": 0.22, "S139": -0.34, "H161": -0.47, "H162": -0.06}, "work_function_eV": 2.56, "dipole_e_Å": 1.94, "other_bonds_since_the_reactants": "Mo68–H161 formed"}, {"state": "the path's end", "is": "a minimum", "energy_eV": 0.75, "lengths_Å": {"H162–S139": 1.38, "H161–H162": 2.11, "H161–Mo71": 2.02, "S139–Mo71": 3.47, "S139–Mo79": 2.48, "S139–Mo84": 2.39, "S139–Mo88": 2.86}, "bonded_neighbours_Å": {"Mo71": "H161 2.02, S131 2.50, 10 Mo at 2.68 to 3.17", "Mo79": "S139 2.48, S91 2.55, 10 Mo at 2.70 to 3.25", "Mo84": "S139 2.39, 10 Mo at 2.63 to 3.15", "Mo88": "H161 1.93, 10 Mo at 2.59 to 3.14, S139 2.86", "S139": "H162 1.38, C138 1.87, Mo84 2.39, Mo79 2.48, Mo88 2.86", "H161": "Mo88 1.93, Mo68 1.95, Mo71 2.02", "H162": "S139 1.38"}, "bader_charges_e": {"Mo71": 0.33, "Mo79": 0.33, "Mo84": 0.16, "Mo88": 0.19, "S139": -0.28, "H161": -0.48, "H162": -0.04}, "work_function_eV": 2.56, "dipole_e_Å": 1.94, "other_bonds_since_the_reactants": "Mo68–H161 and Mo88–H161 formed"}, {"state": "the surface after the step", "is": "a minimum", "lengths_Å": {"H161–Mo71": 2.01}, "bonded_neighbours_Å": {"Mo71": "H161 2.01, S131 2.49, 10 Mo at 2.68 to 3.18", "Mo79": "S91 2.46, 10 Mo at 2.68 to 3.16", "Mo84": "S147 2.44, 10 Mo at 2.68 to 3.15", "Mo88": "H161 1.91, 10 Mo at 2.63 to 3.17", "H161": "Mo88 1.91, Mo68 2.00, Mo71 2.01"}, "bader_charges_e": {"Mo71": 0.29, "Mo79": 0.19, "Mo84": 0.14, "Mo88": 0.16, "H161": -0.49}, "work_function_eV": 2.63, "dipole_e_Å": 1.88, "other_bonds_since_the_reactants": "Mo68–H161, Mo84–S147 and Mo88–H161 formed"}, {"state": "the leaving gas", "is": "a molecule of C₂H₆S", "lengths_Å": {"H162–S139": 1.34}, "bonded_neighbours_Å": {"S139": "H162 1.34, C138 1.82", "H162": "S139 1.34"}, "bader_charges_e": {"S139": 0.0, "H162": -0.06}, "homo_lumo_gap_eV": {"r²SCAN+rVV10": 5.4}}], "positions_Å": {"saddle 2": "Mo68 10.29 -0.56 12.65; Mo71 7.95 1.59 12.60; Mo79 11.12 4.87 12.80; Mo84 8.38 4.23 12.60; Mo88 10.68 2.15 12.59; C137 10.50 3.14 17.12; C138 9.75 4.20 16.34; S139 9.73 3.81 14.51; H140 10.52 3.40 18.18; H141 10.03 2.16 17.02; H142 11.53 3.07 16.76; H143 8.70 4.27 16.62; H144 10.20 5.19 16.42; H161 9.57 0.95 13.62; H162 10.27 2.51 14.73", "the surface after the step": "Mo68 10.30 -0.55 12.67; Mo71 8.00 1.66 12.64; Mo79 11.07 4.84 12.65; Mo84 8.39 4.31 12.67; Mo88 10.67 2.18 12.57; H161 9.61 1.04 13.68"}, "notes_on_the_results": {"doubts": ["Its top has no imaginary vibration among the atoms that were moved, so it's very flat, or needs more of the face to move."]}}], "rates": {"about": "Rates are by transition-state theory, from each named method's energies on r²SCAN+rVV10's structures, with a value for each temperature. The spread is the range of the methods' logarithms. rev-vdW-DF2 and optB88-vdW are close kin, so their agreement shows little. Gases are ideal, with their translation, rigid rotation, symmetry number and spin. Calculated vibrations are r²SCAN+rVV10's harmonic ones, of the whole molecule and of the surface's light atoms that it engages. A small imaginary one counts as real, and any under 50 cm⁻¹ is raised to that. Every site is taken to cover 0.2 nm², to match the calculated one, to ignore its neighbours and to trap each molecule that strikes it while it's empty. Desorption follows from that by detailed balance. “At once” marks a constant over kT/h, about 10¹³ s⁻¹, where this theory fails and no spread is given. A reaction's rate is how fast an unreacted site is converted for good, if that were its only reaction. A layer's group that leaves as a molecule counts as lost only once it's in the gas. The rate includes the wait for a molecule, so it can't exceed the collisions, and methods that all reach that limit may still differ on the barrier. Tunnelling, other conformers and a weakly bound molecule's free gliding are left out, so the spread isn't the whole error. These are single steps on an ideal face, and not rates of growth. Where a top has no imaginary vibration, its softest one is taken as the reaction's.", "celsius": [150, 250, 350, 450], "gas_pressure_Pa": 10, "log10_collisions_with_a_site_per_second": [5.3, 5.2, 5.2, 5.1], "reactions": [{"equation": "C₂H₅S* + H₂ → EtSH + H*", "vibrations": "calculated", "log10_reverse_rate_constant_per_second": {"r²SCAN+rVV10": [12.5, 12.5, 12.5, 12.5], "rev-vdW-DF2": [12.5, 12.5, 12.4, 12.4], "optB88-vdW": [12.2, 12.2, 12.3, 12.3], "spread": [0.3, 0.3, 0.2, 0.2]}, "desorption_of_its_by_product": {"log10_prefactor_per_second_at_250_C": 18.1, "arrhenius_activation_energy_eV_at_250_C": {"r²SCAN+rVV10": 0.74, "rev-vdW-DF2": 0.65, "optB88-vdW": 0.7}, "log10_rate_constant_per_second": {"r²SCAN+rVV10": [9.2, 10.9, 12.1, 12.9], "rev-vdW-DF2": [10.3, 11.8, 12.8, "at once"], "optB88-vdW": [9.7, 11.3, 12.4, 13.1], "spread": [1.1, 0.9, 0.7, null]}}, "log10_chance_that_a_colliding_molecule_reacts_before_it_leaves": {"r²SCAN+rVV10": [-16.4, -12.8, -10.5, -9.2], "rev-vdW-DF2": [-15.5, -12.1, -10.3, -9.2], "optB88-vdW": [-16.8, -13.2, -11.0, -9.8], "spread": [1.3, 1.1, 0.7, 0.6]}, "log10_rate_per_site_per_second": {"r²SCAN+rVV10": [-11.3, -7.6, -5.4, -4.1], "rev-vdW-DF2": [-10.2, -6.9, -5.1, -4.1], "optB88-vdW": [-11.5, -8.0, -5.9, -4.7], "spread": [1.3, 1.1, 0.8, 0.6]}}]}, "notes_on_the_results": {"doubts": ["The layer is crowded, in that its weakest molecule gains 0.7 eV less than a lone one in r²SCAN+rVV10. Any one molecule's loss can relieve that, so a fast loss may only thin the layer.", "No bound state of the whole molecule was found."]}, "run_times": ["r²SCAN+rVV10 relaxation, with the learned potential PET-MAD choosing the steps, 7 runs (153 to 162 atoms): 181 to 622 s each on 16 vCPUs (AMD EPYC, Intel Xeon).", "r²SCAN+rVV10 single point, with a search for lower electronic states, 12 runs (153 to 162 atoms): 932 to 1,579 s each on 16 vCPUs (AMD EPYC).", "r²SCAN+rVV10 relaxation of a molecule in the DFT code, with the learned potential PET-MAD choosing the steps, 2 runs (2 to 9 atoms): 15 to 46 s each on 8 vCPUs (AMD EPYC, Intel Xeon).", "r²SCAN+rVV10 single point of a molecule in the DFT code, with a search for lower electronic states, 2 runs (2 to 9 atoms): 15 to 52 s each on 8 vCPUs (AMD EPYC, Intel Xeon).", "search for the step's paths with the learned potential PET-MAD and D3(BJ) (162 atoms): 5,982 s on 32 vCPUs (AMD EPYC).", "r²SCAN+rVV10 search for saddles and their ends in the DFT code, with the learned potential PET-MAD choosing the steps (162 atoms): 15,863 s on 16 vCPUs (AMD EPYC).", "r²SCAN+rVV10 search for saddles and their ends in the DFT code, with the learned potential PET-MAD choosing the steps, 2 runs (162 atoms): 187 to 234 s each on one H200.", "anneals by molecular dynamics, and relaxations with a learned potential, and not DFT (153 atoms): 59 s on one shared H100.", "rev-vdW-DF2 single point of a molecule in the DFT code, with a search for lower electronic states, 2 runs (2 to 9 atoms): 9 to 21 s each on 8 vCPUs (AMD EPYC, Intel Xeon).", "optB88-vdW single point of a molecule in the DFT code, with a search for lower electronic states, 2 runs (2 to 9 atoms): 10 to 40 s each on 8 vCPUs (AMD EPYC, Intel Xeon).", "RPBE single point of a molecule in the DFT code, with a search for lower electronic states, 2 runs (2 to 9 atoms): 5 to 18 s each on 8 vCPUs (AMD EPYC, Intel Xeon).", "rev-vdW-DF2 single point, with a search for lower electronic states (160 atoms): 671 s on 16 vCPUs (AMD EPYC).", "optB88-vdW single point, with a search for lower electronic states (160 atoms): 746 s on 16 vCPUs (AMD EPYC).", "RPBE single point, with a search for lower electronic states (160 atoms): 718 s on 16 vCPUs (AMD EPYC).", "rev-vdW-DF2 single points on 6 structures in the DFT code, with a search for lower electronic states (162 atoms): 3,488 s on 16 vCPUs (AMD EPYC).", "optB88-vdW single points on 6 structures in the DFT code, with a search for lower electronic states (162 atoms): 2,714 s on 16 vCPUs (AMD EPYC).", "RPBE single points on 6 structures in the DFT code, with a search for lower electronic states (162 atoms): 3,793 s on 16 vCPUs (AMD EPYC).", "r²SCAN+rVV10 force constants by finite differences in the DFT code, 4 runs (153 to 162 atoms): 269 to 3,990 s each on 16 vCPUs (AMD EPYC).", "r²SCAN+rVV10 force constants by finite differences in the DFT code, 2 runs (2 to 9 atoms): 29 to 639 s each on 8 vCPUs (AMD EPYC, Intel Xeon)."]}